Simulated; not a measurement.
{"formula": "Ba2YCu3O7", "space_group": "Pmmm", "property": "sound speeds, the Debye temperature, and rough estimates of the thermal conductivity", "method": {"name": "Christoffel's equation for sound, starting from the crystal as relaxed in RPBE", "program": "dft", "run_in": "RPBE", "by_quantity": ["Debye temperature, longitudinal speed of sound, transverse speed of sound: RPBE, from the elastic constants"], "in_general": "The elastic constants, from strained cells in the ground state's own method, give the speeds and the Debye temperature. Cahill's model gives the conductivity of a glass, and Slack's formula a rough one for the crystal, with no scattering calculated and the anharmonicity guessed from Poisson's ratio. In our test on 51 measured crystals, with r²SCAN's elastic constants, Slack's was typically off by a factor of 2.6, either way. The ground state's own program gives the stresses. Our own scripts fit the elastic constants to them, and apply the published formulas."}, "structure": {"cell": {"a": 3.856, "b": 3.961, "c": 12.059}, "sites": [["Ba", "2q", 0, 0, 0.3206], ["Y", "1a", 0, 0, 0], ["Cu", "1h", 0.5, 0.5, 0.5], ["Cu", "2t", 0.5, 0.5, 0.1442], ["O", "1d", 0.5, 0, 0.5], ["O", "2r", 0, 0.5, 0.118], ["O", "2s", 0.5, 0, 0.1204], ["O", "2t", 0.5, 0.5, 0.3429]], "relaxed_in": "RPBE", "starting_structure": "a measured one from the Crystallography Open Database"}, "values": {"longitudinal_sound_speed_of_a_polycrystal_in_km/s": 5.02, "shear_sound_speed_of_a_polycrystal_in_km/s": 2.8, "Debye_mean_of_the_sound_speeds_in_km/s": 3.06, "highest_sound_speed_in_any_direction_in_km/s": 6.11, "lowest_sound_speed_in_any_direction_in_km/s": 2.35, "acoustic_impedance_of_a_polycrystal_in_MRayl": 30.1, "Debye_temperature_from_the_elastic_constants_in_K": 376, "least_lattice_thermal_conductivity_at_300_K_by_Cahill's_model_in_W/(m_K)": 0.91, "lattice_thermal_conductivity_at_300_K_by_Slack's_formula_in_W/(m_K)": null}, "notes_on_the_results": {"notes": ["Sound, from the elastic constants by the DFT code's RPBE: in a polycrystal 5.02 km/s lengthwise and 2.80 in shear, from a bulk modulus of 88.6 GPa, a shear modulus of 47.0 GPa and a density of 6.01 g/cm³. Its acoustic impedance is 30.1 MRayl.", "The three waves' speeds in km/s are 5.64, 3.52 and 2.35 along a; 5.81, 3.52 and 2.65 along b; 3.99, 2.65 and 2.35 along c. Over all directions they range from 2.35 to 6.11.", "Debye temperature: 376 K, from a mean speed of 3.06 km/s, which is over the single crystal's directions and weights the slowest waves most.", "Cahill's model gives 0.91 W/(m K) at 300 K for the conductivity that its lattice would have as a glass, which is roughly the least that it could have.", "In RPBE it is a metal, whose electrons carry and scatter heat, so Slack's estimate is left out."]}, "run_times": {"this_calculation": ["RPBE relaxation in a fixed cell for the elastic constants, 6 runs (13 atoms, 1,836 k-points): from 2.7 min to 8.1 min (both of those: 6 steps) on 16 vCPUs, summing to 26 min."]}}